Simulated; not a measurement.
{"material": "RhSn₂ on c-BN(001)", "family": "contacts to nitride semiconductors", "design": {"semiconductor": "c-BN", "face": "(001)", "contact": "RhSn2"}, "name": "RhSn₂ on c-BN(001)", "semiconductor": "c-BN", "semiconductor_face": "(001)", "contact": "RhSn2", "contact_structure": "relaxed from COD 1523795", "contact_space_group": "I4/mcm", "spin": "none, so any magnetic order is left out", "terminating_element": null, "segregated_element": null, "method": "Periodic cells of alternating semiconductor and contact, each with two interfaces and its own orientation of the contact, which takes the strain. The learned potential PET-MAD chose each cell's endings and arrangement. Our DFT code then relaxed all but the semiconductor's middle in r²SCAN (PAW, 480 eV). A barrier joins r²SCAN's Fermi level to the bulk's HSE06 band edges through the electrostatic potential in that middle, with spin–orbit coupling in the valence edge. It and the interface energy are means of the cell's two interfaces. The interface energy is against the bulk semiconductor and the strained contact, whose strain energy is the learned potential's, at the chemical potentials given, which are in the middle of any range that is left free, and against the pure element for any added atoms. That with no reservoir has each cell at the potentials that favour it least, of those that the two crystals allow. A relaxation has settled once its forces are under 0.12 eV/Å and the next step promises under 0.03 eV, or once they are under 0.35 eV/Å and two steps have gained under 0.03 eV.", "check_against_measurements": {"summary": "This method failed its comparison with measurements on such contacts. Against published electron barriers of 13 contacts on GaN and AlN, it was 1.16 eV off (root mean square), though studies of n-type and p-type layers differ by more than that among themselves. Within one study, the difference between two contacts was 1.00 eV off, which is worse than the 0.42 eV of predicting none. AlGaN₂, BN, most compounds and interface energies are unchecked. That comparison came before the search was made to favour stoichiometric faces, and a rerun of most of its cases was still worse than predicting none. The calculated gaps of GaN and AlN are 3.15 and 5.61 eV, against a measured 3.43 (Liu et al., MRS Proceedings) and 6.02 (Physical Review B 82, 075208, 2010). So these values are this method's, and aren't known to be a real contact's.", "properties": {}}, "notes": ["every interface is clean and at 0 K; the search lets the outer 3 to 4 Å of each crystal mix, which for a reactive metal can take up most or all of the contact, as that may be only 11 Å thick", "the search is short and can miss the lowest arrangement, and the barriers have no image lowering or band bending", "the k-mesh is shifted to leave out the zone's centre, so states at a band's very edge aren't sampled; a negative barrier means that the Fermi level lies in the band, and its size is rough", "VASP supplied the band edges' small steps from the k-mesh to the true extrema, and the spin–orbit shift", "in choosing the cells, any more or less N than a stoichiometric face has was priced at whichever end of the semiconductor's range of chemical potentials favours it least"], "electron_barrier_eV": 3.72, "hole_barrier_eV": 2.06, "hse06_band_gap_eV": 5.78, "interface_energy_J_per_m2": 4.63, "interface_energy_with_no_reservoir_J_per_m2": 4.91, "values_are": "means over the cells", "cells_without_a_result": 0, "barrier_standard_error_eV": 0.3, "barrier_standard_error_is": "from these cells' scatter", "chemical_potentials_against_the_elements_eV": {"B": -1.32, "N": -1.32, "Rh": -0.66, "Sn": -0.33}, "cells": [{"contact_face": "(110)", "contact_strains_percent": [6.7, -5.9], "area_angstrom2": 26.1, "formula": "B36N36Rh8Sn13", "electron_barrier_eV": 4.02, "hole_barrier_eV": 1.76, "interface_energy_J_per_m2": 4.52, "rough_electron_barriers_at_the_semiconductors_upper_and_lower_faces_from_the_field_in_its_middle_eV": [4.1, 3.94], "k_mesh": [6, 6, 1], "largest_force_eV_per_angstrom": 0.242, "relaxation_settled": true, "thickest_mixed_layer_angstrom": 0.0, "contact_atoms": 21, "contact_atoms_over_3.6_angstrom_from_the_semiconductors": 14, "structure_from_the_learned_potential": {"lattice_angstrom": [[-5.11, 0.0, 0.0], [-2.555, -5.11, 0.0], [0.458, 0.201, 32.571]], "species": ["Sn", "Sn", "Rh", "Sn", "B", "B", "N", "N", "N", "N", "B", "B", "B", "B", "N", "N", "N", "N", "B", "B", "B", "B", "N", "N", "N", "N", "B", "B", "B", "B", "N", "N", "N", "N", "B", "B", "B", "B", "N", "N", "N", "N", "B", "B", "B", "B", "N", "N", "N", "N", "B", "B", "B", "B", "N", "N", "N", "N", "B", "B", "B", "B", "N", "N", "N", "N", "B", "B", "B", "B", "N", "N", "N", "N", "B", "B", "Rh", "Sn", "Rh", "Rh", "Sn", "Sn", "Sn", "Sn", "Rh", "Rh", "Sn", "Sn", "Sn", "Sn", "Rh", "Rh", "Sn"], "cartesian_positions_angstrom": [[-2.451, -0.807, -11.896], [-2.556, -3.765, -11.657], [-5.127, -3.635, -10.691], [-5.118, -1.274, -9.511], [-4.044, -3.821, -8.867], [-6.173, -3.826, -8.855], [-3.79, -5.05, -8.132], [-6.432, -5.054, -8.131], [-6.367, -2.6, -8.108], [-3.855, -2.6, -8.108], [-2.552, -0.044, -7.261], [-2.556, -2.536, -7.256], [-2.555, -5.059, -7.194], [-5.108, -2.572, -7.17], [-2.555, -1.279, -6.339], [-5.11, -1.266, -6.314], [-5.111, -3.852, -6.298], [-2.556, -3.815, -6.291], [-3.83, -1.273, -5.416], [-1.278, -1.274, -5.417], [-3.832, -3.833, -5.402], [-6.388, -3.834, -5.402], [-1.276, -2.551, -4.513], [-3.835, -2.552, -4.514], [-6.387, -5.111, -4.509], [-3.833, -5.111, -4.509], [-2.554, -5.111, -3.606], [-5.109, -5.111, -3.606], [-5.109, -2.553, -3.608], [-2.555, -2.554, -3.61], [-2.555, -3.832, -2.71], [-5.11, -3.832, -2.71], [-5.11, -1.278, -2.71], [-2.555, -1.278, -2.71], [-3.832, -1.278, -1.807], [-1.278, -1.278, -1.807], [-3.832, -3.832, -1.807], [-6.387, -3.832, -1.807], [-3.832, 0.0, -0.903], [-1.278, 0.0, -0.903], [-3.832, -2.555, -0.903], [-6.387, -2.555, -0.903], [-2.555, -2.555, 0.0], [-5.11, -2.555, 0.0], [0.0, 0.0, 0.0], [-2.555, 0.0, 0.0], [-2.555, -1.278, 0.903], [-5.11, -1.278, 0.903], [-2.555, -3.832, 0.903], [-5.11, -3.832, 0.903], [-6.387, -3.832, 1.807], [-3.832, -3.832, 1.807], [-3.832, -1.278, 1.807], [-1.278, -1.278, 1.807], [-6.387, -2.555, 2.71], [-3.832, -2.555, 2.71], [-3.832, 0.0, 2.71], [-1.278, 0.0, 2.71], [-2.554, 0.007, 3.611], [0.003, -0.002, 3.613], [-2.556, -2.553, 3.605], [-5.11, -2.557, 3.618], [-2.554, -1.267, 4.496], [-2.557, -3.827, 4.5], [-5.106, -1.289, 4.511], [-5.113, -3.831, 4.526], [-3.813, -1.274, 5.409], [-1.292, -1.266, 5.412], [-3.837, -3.844, 5.43], [-6.389, -3.833, 5.431], [-1.266, -0.005, 6.279], [-3.918, -0.004, 6.292], [-3.728, -2.554, 6.302], [-1.312, -2.544, 6.322], [-5.172, -0.159, 7.081], [-2.525, -2.5, 7.141], [-5.011, -2.26, 7.861], [-5.312, -4.886, 8.11], [-2.87, -4.836, 9.187], [-2.302, -2.098, 9.163], [-4.666, -1.995, 10.343], [-1.924, -3.747, 11.563], [-1.999, -0.31, 11.597], [-4.531, -2.063, 13.195], [-1.975, -2.062, 13.83], [-3.239, -4.612, 13.969], [-5.794, -4.619, 14.712], [-3.313, -2.925, 16.164], [-0.643, -1.202, 16.166], [-5.776, -4.647, 17.711], [-3.183, -4.624, 18.6], [-2.016, -2.019, 18.313], [-4.571, -2.173, 19.306]]}, "structure_relaxed_in_r2scan": {"lattice_angstrom": [[-5.11, 0.0, 0.0], [-2.555, -5.11, 0.0], [0.474, 0.321, 32.575]], "species": ["Sn", "Sn", "Rh", "Sn", "B", "B", "N", "N", "N", "N", "B", "B", "B", "B", "N", "N", "N", "N", "B", "B", "B", "B", "N", "N", "N", "N", "B", "B", "B", "B", "N", "N", "N", "N", "B", "B", "B", "B", "N", "N", "N", "N", "B", "B", "B", "B", "N", "N", "N", "N", "B", "B", "B", "B", "N", "N", "N", "N", "B", "B", "B", "B", "N", "N", "N", "N", "B", "B", "B", "B", "N", "N", "N", "N", "B", "B", "Rh", "Sn", "Rh", "Rh", "Sn", "Sn", "Sn", "Sn", "Rh", "Rh", "Sn", "Sn", "Sn", "Sn", "Rh", "Rh", "Sn"], "cartesian_positions_angstrom": [[-2.4, -0.896, -11.821], [-2.56, -3.896, -11.601], [-5.142, -3.641, -10.734], [-5.112, -1.282, -9.486], [-4.072, -3.828, -8.871], [-6.142, -3.831, -8.86], [-3.783, -5.048, -8.135], [-6.428, -5.054, -8.135], [-6.363, -2.612, -8.116], [-3.851, -2.61, -8.117], [-2.549, -0.053, -7.263], [-2.551, -2.55, -7.265], [-2.551, -5.045, -7.199], [-5.106, -2.577, -7.177], [-2.555, -1.288, -6.352], [-5.105, -1.266, -6.328], [-5.108, -3.858, -6.299], [-2.554, -3.811, -6.292], [-3.83, -1.273, -5.424], [-1.274, -1.279, -5.431], [-3.831, -3.837, -5.403], [-6.384, -3.832, -5.406], [-1.276, -2.549, -4.514], [-3.831, -2.55, -4.515], [-6.386, -5.112, -4.513], [-3.83, -5.122, -4.513], [-2.553, -5.113, -3.612], [-5.108, -5.112, -3.613], [-5.109, -2.552, -3.614], [-2.553, -2.553, -3.613], [-2.555, -3.832, -2.71], [-5.11, -3.832, -2.71], [-5.11, -1.278, -2.71], [-2.555, -1.278, -2.71], [-3.832, -1.278, -1.807], [-1.278, -1.278, -1.807], [-3.832, -3.832, -1.807], [-6.387, -3.832, -1.807], [-3.832, 0.0, -0.903], [-1.278, 0.0, -0.903], [-3.832, -2.555, -0.903], [-6.387, -2.555, -0.903], [-2.555, -2.555, 0.0], [-5.11, -2.555, 0.0], [0.0, 0.0, 0.0], [-2.555, 0.0, 0.0], [-2.555, -1.278, 0.903], [-5.11, -1.278, 0.903], [-2.555, -3.832, 0.903], [-5.11, -3.832, 0.903], [-6.387, -3.832, 1.807], [-3.832, -3.832, 1.807], [-3.832, -1.278, 1.807], [-1.278, -1.278, 1.807], [-6.387, -2.555, 2.71], [-3.832, -2.555, 2.71], [-3.832, 0.0, 2.71], [-1.278, 0.0, 2.71], [-2.555, 0.005, 3.614], [0.001, -0.002, 3.611], [-2.555, -2.557, 3.606], [-5.112, -2.556, 3.616], [-2.554, -1.272, 4.501], [-2.553, -3.828, 4.504], [-5.108, -1.292, 4.513], [-5.115, -3.828, 4.53], [-3.819, -1.274, 5.41], [-1.292, -1.27, 5.415], [-3.83, -3.847, 5.426], [-6.396, -3.836, 5.434], [-1.262, -0.006, 6.283], [-3.926, -0.003, 6.302], [-3.723, -2.554, 6.296], [-1.317, -2.545, 6.34], [-5.175, -0.169, 7.095], [-2.536, -2.517, 7.152], [-4.999, -2.3, 7.855], [-5.265, -4.92, 8.06], [-2.87, -4.811, 9.166], [-2.295, -2.125, 9.209], [-4.703, -1.977, 10.335], [-1.942, -3.715, 11.582], [-2.009, -0.31, 11.62], [-4.538, -2.036, 13.202], [-1.982, -2.012, 13.898], [-3.212, -4.573, 13.974], [-5.769, -4.584, 14.742], [-3.298, -2.9, 16.199], [-0.624, -1.156, 16.19], [-5.743, -4.606, 17.754], [-3.128, -4.614, 18.662], [-2.005, -1.984, 18.329], [-4.553, -2.14, 19.311]]}}, {"contact_face": "(101)", "contact_strains_percent": [-0.2, -5.4], "area_angstrom2": 52.2, "formula": "B68N68Rh13Sn21", "electron_barrier_eV": 3.42, "hole_barrier_eV": 2.36, "interface_energy_J_per_m2": 4.75, "rough_electron_barriers_at_the_semiconductors_upper_and_lower_faces_from_the_field_in_its_middle_eV": [3.88, 2.97], "k_mesh": [6, 4, 1], "largest_force_eV_per_angstrom": 0.26, "relaxation_settled": true, "thickest_mixed_layer_angstrom": 0.0, "contact_atoms": 34, "contact_atoms_over_3.6_angstrom_from_the_semiconductors": 22, "structure_from_the_learned_potential": {"lattice_angstrom": [[-5.11, 0.0, 0.0], [-2.555, -10.22, 0.0], [-2.239, -3.542, 28.761]], "species": ["Rh", "Rh", "Sn", "Sn", "Sn", "Sn", "Sn", "Rh", "Sn", "Rh", "Rh", "N", "N", "N", "N", "B", "B", "B", "B", "B", "B", "B", "B", "N", "N", "N", "N", "N", "N", "N", "N", "B", "B", "B", "B", "B", "B", "B", "B", "N", "N", "N", "N", "N", "N", "N", "N", "B", "B", "B", "B", "B", "B", "B", "B", "N", "N", "N", "N", "N", "N", "N", "N", "B", "B", "B", "B", "B", "B", "B", "B", "N", "N", "N", "N", "N", "N", "N", "N", "B", "B", "B", "B", "B", "B", "B", "B", "N", "N", "N", "N", "N", "N", "N", "N", "B", "B", "B", "B", "B", "B", "B", "B", "N", "N", "N", "N", "N", "N", "N", "N", "B", "B", "B", "B", "B", "B", "B", "B", "N", "N", "N", "N", "N", "N", "N", "N", "B", "B", "B", "B", "B", "B", "B", "B", "N", "N", "N", "N", "N", "N", "N", "N", "B", "B", "B", "B", "Sn", "Sn", "Sn", "Rh", "Rh", "Sn", "Rh", "Sn", "Rh", "Sn", "Sn", "Sn", "Sn", "Rh", "Rh", "Sn", "Sn", "Sn", "Sn", "Rh", "Rh", "Sn", "Sn"], "cartesian_positions_angstrom": [[-5.231, -5.736, -11.53], [-1.642, -0.619, -11.723], [-4.01, -8.082, -11.524], [-5.843, -3.138, -11.719], [-6.748, -10.194, -11.415], [-1.69, -6.776, -9.787], [-3.63, -3.828, -9.706], [-1.153, -4.363, -9.122], [-1.26, -0.575, -9.112], [-4.051, -7.273, -8.885], [-3.795, -0.032, -8.687], [-3.9, -5.256, -8.103], [-6.338, -7.981, -8.11], [-3.816, -2.325, -8.116], [-1.26, -2.495, -8.081], [-2.517, -7.719, -7.274], [-5.098, -2.498, -7.276], [-2.543, -2.492, -7.27], [-2.649, -5.096, -7.256], [-5.034, -5.108, -7.185], [-5.205, -7.718, -7.166], [-5.034, -0.01, -7.062], [-2.627, -0.008, -7.034], [-2.545, -6.402, -6.382], [-2.563, -3.82, -6.36], [-5.159, -6.401, -6.336], [-5.103, -3.821, -6.345], [-2.581, -8.946, -6.305], [-5.114, -1.269, -6.267], [-5.069, -8.949, -6.271], [-2.537, -1.266, -6.256], [-1.281, -3.826, -5.439], [-3.826, -3.828, -5.426], [-3.84, -6.394, -5.427], [-6.409, -6.385, -5.416], [-3.83, -1.282, -5.37], [-3.817, -8.941, -5.362], [-6.387, -8.939, -5.366], [-1.273, -1.278, -5.362], [-3.836, -5.114, -4.539], [-1.279, -5.11, -4.533], [-6.394, -7.656, -4.511], [-1.28, -2.566, -4.51], [-3.83, -2.562, -4.514], [-3.828, -7.653, -4.511], [-6.392, -10.218, -4.491], [-3.828, -10.217, -4.484], [-5.106, -10.219, -3.583], [-5.11, -7.662, -3.596], [-5.109, -5.111, -3.615], [-2.559, -10.218, -3.578], [-2.554, -7.666, -3.593], [-2.557, -5.106, -3.62], [-2.556, -2.557, -3.601], [-5.109, -2.558, -3.603], [-5.11, -8.942, -2.71], [-5.11, -6.387, -2.71], [-5.11, -3.832, -2.71], [-2.555, -8.942, -2.71], [-2.555, -6.387, -2.71], [-2.555, -3.832, -2.71], [-2.555, -1.278, -2.71], [-5.11, -1.278, -2.71], [-1.278, -1.278, -1.807], [-3.832, -8.942, -1.807], [-3.832, -6.387, -1.807], [-3.832, -1.278, -1.807], [-6.387, -8.942, -1.807], [-6.387, -6.387, -1.807], [-1.278, -3.832, -1.807], [-3.832, -3.832, -1.807], [-1.278, 0.0, -0.903], [-3.832, -7.665, -0.903], [-3.832, -5.11, -0.903], [-3.832, 0.0, -0.903], [-6.387, -7.665, -0.903], [-6.387, -5.11, -0.903], [-1.278, -2.555, -0.903], [-3.832, -2.555, -0.903], [-5.11, -2.555, 0.0], [0.0, 0.0, 0.0], [-2.555, -7.665, 0.0], [-2.555, -2.555, 0.0], [-2.555, 0.0, 0.0], [-5.11, -7.665, 0.0], [-5.11, -5.11, 0.0], [-2.555, -5.11, 0.0], [-5.11, -1.278, 0.903], [-2.555, -8.942, 0.903], [-2.555, -6.387, 0.903], [-2.555, -1.278, 0.903], [-5.11, -8.942, 0.903], [-5.11, -6.387, 0.903], [-5.11, -3.832, 0.903], [-2.555, -3.832, 0.903], [-3.832, -3.832, 1.807], [-3.832, -1.278, 1.807], [-6.387, -8.942, 1.807], [-1.278, -3.832, 1.807], [-1.278, -1.278, 1.807], [-3.832, -8.942, 1.807], [-3.832, -6.387, 1.807], [-6.387, -6.387, 1.807], [-3.832, -2.555, 2.71], [-3.832, 0.0, 2.71], [-6.387, -7.665, 2.71], [-1.278, -2.555, 2.71], [-1.278, 0.0, 2.71], [-3.832, -7.665, 2.71], [-3.832, -5.11, 2.71], [-6.387, -5.11, 2.71], [-2.549, -5.119, 3.62], [-2.554, -2.548, 3.629], [-2.557, -0.004, 3.617], [-5.107, -5.117, 3.617], [-5.108, -2.547, 3.615], [-0.003, -0.002, 3.597], [-2.554, -7.659, 3.602], [-5.11, -7.665, 3.608], [-2.566, -8.943, 4.468], [-5.123, -8.943, 4.505], [-5.114, -1.266, 4.513], [-5.101, -6.402, 4.516], [-5.102, -3.829, 4.519], [-2.54, -6.39, 4.524], [-2.542, -3.836, 4.542], [-2.559, -1.272, 4.544], [-3.84, -8.933, 5.377], [-6.413, -8.939, 5.373], [-1.281, -3.835, 5.437], [-3.798, -3.837, 5.433], [-3.827, -6.414, 5.43], [-3.84, -1.249, 5.44], [-6.359, -6.417, 5.439], [-1.285, -1.26, 5.444], [-3.794, -7.68, 6.288], [-3.808, -10.2, 6.303], [-6.294, -5.144, 6.322], [-3.839, -5.144, 6.316], [-3.888, -2.521, 6.327], [-6.463, -10.188, 6.319], [-6.444, -7.696, 6.316], [-1.222, -2.533, 6.347], [-2.595, -9.987, 7.046], [-2.584, -7.84, 7.05], [-5.054, -4.927, 7.051], [-5.103, -2.782, 7.087], [-5.182, -9.042, 7.852], [-2.399, -5.194, 8.144], [-2.603, -2.324, 8.105], [-2.684, -8.909, 8.808], [-4.983, -3.914, 8.815], [-5.346, -1.325, 10.036], [-2.779, -0.46, 9.976], [-4.277, -6.724, 10.114], [-1.713, -6.022, 10.573], [-3.006, -3.609, 11.008], [-6.651, -8.656, 11.222], [-5.442, -4.337, 12.351], [-4.029, -9.456, 12.465], [-1.578, -1.897, 12.441], [-5.377, -7.025, 12.891], [-4.122, -1.247, 13.226], [-2.829, -6.321, 13.192], [-2.837, -3.703, 14.525], [-6.407, -8.925, 14.792], [-5.417, -3.004, 14.877], [-3.871, -8.191, 14.926], [-1.319, -0.599, 15.649], [-5.447, -5.875, 15.454]]}, "structure_relaxed_in_r2scan": {"lattice_angstrom": [[-5.11, 0.0, 0.0], [-2.555, -10.22, 0.0], [-2.492, -3.855, 28.734]], "species": ["Rh", "Rh", "Sn", "Sn", "Sn", "Sn", "Sn", "Rh", "Sn", "Rh", "Rh", "N", "N", "N", "N", "B", "B", "B", "B", "B", "B", "B", "B", "N", "N", "N", "N", "N", "N", "N", "N", "B", "B", "B", "B", "B", "B", "B", "B", "N", "N", "N", "N", "N", "N", "N", "N", "B", "B", "B", "B", "B", "B", "B", "B", "N", "N", "N", "N", "N", "N", "N", "N", "B", "B", "B", "B", "B", "B", "B", "B", "N", "N", "N", "N", "N", "N", "N", "N", "B", "B", "B", "B", "B", "B", "B", "B", "N", "N", "N", "N", "N", "N", "N", "N", "B", "B", "B", "B", "B", "B", "B", "B", "N", "N", "N", "N", "N", "N", "N", "N", "B", "B", "B", "B", "B", "B", "B", "B", "N", "N", "N", "N", "N", "N", "N", "N", "B", "B", "B", "B", "B", "B", "B", "B", "N", "N", "N", "N", "N", "N", "N", "N", "B", "B", "B", "B", "Sn", "Sn", "Sn", "Rh", "Rh", "Sn", "Rh", "Sn", "Rh", "Sn", "Sn", "Sn", "Sn", "Rh", "Rh", "Sn", "Sn", "Sn", "Sn", "Rh", "Rh", "Sn", "Sn"], "cartesian_positions_angstrom": [[-5.174, -5.399, -11.48], [-1.534, -0.405, -11.696], [-4.043, -7.858, -11.766], [-5.596, -2.832, -11.914], [-6.643, -9.776, -11.36], [-1.722, -6.864, -9.919], [-3.565, -3.862, -9.716], [-1.122, -4.457, -9.07], [-1.252, -0.632, -9.142], [-4.131, -7.119, -9.011], [-3.789, -0.008, -8.668], [-3.919, -5.259, -8.095], [-6.333, -8.014, -8.142], [-3.805, -2.302, -8.159], [-1.255, -2.538, -8.106], [-2.533, -7.71, -7.321], [-5.088, -2.51, -7.299], [-2.541, -2.503, -7.289], [-2.607, -5.094, -7.288], [-5.063, -5.112, -7.184], [-5.186, -7.716, -7.211], [-5.032, -0.017, -7.089], [-2.6, -0.011, -7.057], [-2.533, -6.406, -6.398], [-2.571, -3.826, -6.366], [-5.149, -6.405, -6.335], [-5.098, -3.828, -6.342], [-2.581, -8.946, -6.319], [-5.098, -1.273, -6.272], [-5.071, -8.948, -6.279], [-2.517, -1.27, -6.261], [-1.282, -3.831, -5.457], [-3.828, -3.835, -5.435], [-3.827, -6.394, -5.452], [-6.4, -6.393, -5.436], [-3.816, -1.285, -5.381], [-3.82, -8.944, -5.38], [-6.39, -8.926, -5.386], [-1.255, -1.284, -5.372], [-3.832, -5.122, -4.537], [-1.287, -5.112, -4.535], [-6.395, -7.659, -4.513], [-1.274, -2.572, -4.512], [-3.822, -2.562, -4.513], [-3.831, -7.656, -4.52], [-6.386, -10.21, -4.505], [-3.822, -10.219, -4.489], [-5.103, -10.217, -3.597], [-5.112, -7.658, -3.607], [-5.113, -5.112, -3.622], [-2.553, -10.219, -3.594], [-2.556, -7.66, -3.605], [-2.558, -5.109, -3.619], [-2.55, -2.562, -3.604], [-5.104, -2.563, -3.608], [-5.11, -8.942, -2.71], [-5.11, -6.387, -2.71], [-5.11, -3.832, -2.71], [-2.555, -8.942, -2.71], [-2.555, -6.387, -2.71], [-2.555, -3.832, -2.71], [-2.555, -1.278, -2.71], [-5.11, -1.278, -2.71], [-1.278, -1.278, -1.807], [-3.832, -8.942, -1.807], [-3.832, -6.387, -1.807], [-3.832, -1.278, -1.807], [-6.387, -8.942, -1.807], [-6.387, -6.387, -1.807], [-1.278, -3.832, -1.807], [-3.832, -3.832, -1.807], [-1.278, 0.0, -0.903], [-3.832, -7.665, -0.903], [-3.832, -5.11, -0.903], [-3.832, 0.0, -0.903], [-6.387, -7.665, -0.903], [-6.387, -5.11, -0.903], [-1.278, -2.555, -0.903], [-3.832, -2.555, -0.903], [-5.11, -2.555, 0.0], [0.0, 0.0, 0.0], [-2.555, -7.665, 0.0], [-2.555, -2.555, 0.0], [-2.555, 0.0, 0.0], [-5.11, -7.665, 0.0], [-5.11, -5.11, 0.0], [-2.555, -5.11, 0.0], [-5.11, -1.278, 0.903], [-2.555, -8.942, 0.903], [-2.555, -6.387, 0.903], [-2.555, -1.278, 0.903], [-5.11, -8.942, 0.903], [-5.11, -6.387, 0.903], [-5.11, -3.832, 0.903], [-2.555, -3.832, 0.903], [-3.832, -3.832, 1.807], [-3.832, -1.278, 1.807], [-6.387, -8.942, 1.807], [-1.278, -3.832, 1.807], [-1.278, -1.278, 1.807], [-3.832, -8.942, 1.807], [-3.832, -6.387, 1.807], [-6.387, -6.387, 1.807], [-3.832, -2.555, 2.71], [-3.832, 0.0, 2.71], [-6.387, -7.665, 2.71], [-1.278, -2.555, 2.71], [-1.278, 0.0, 2.71], [-3.832, -7.665, 2.71], [-3.832, -5.11, 2.71], [-6.387, -5.11, 2.71], [-2.549, -5.118, 3.62], [-2.554, -2.547, 3.628], [-2.56, -0.003, 3.613], [-5.108, -5.115, 3.621], [-5.11, -2.552, 3.617], [-0.003, 0.0, 3.601], [-2.552, -7.658, 3.605], [-5.113, -7.658, 3.611], [-2.563, -8.94, 4.468], [-5.119, -8.944, 4.506], [-5.12, -1.27, 4.501], [-5.1, -6.4, 4.516], [-5.1, -3.83, 4.524], [-2.536, -6.382, 4.516], [-2.542, -3.834, 4.544], [-2.566, -1.27, 4.533], [-3.84, -8.931, 5.38], [-6.412, -8.94, 5.382], [-1.281, -3.827, 5.446], [-3.794, -3.833, 5.444], [-3.82, -6.408, 5.429], [-3.859, -1.253, 5.432], [-6.359, -6.412, 5.445], [-1.283, -1.258, 5.442], [-3.797, -7.681, 6.279], [-3.816, -10.197, 6.301], [-6.292, -5.138, 6.33], [-3.831, -5.142, 6.313], [-3.9, -2.509, 6.326], [-6.467, -10.198, 6.315], [-6.442, -7.688, 6.322], [-1.23, -2.523, 6.361], [-2.6, -9.952, 7.036], [-2.588, -7.894, 7.032], [-5.044, -4.921, 7.055], [-5.106, -2.8, 7.088], [-5.175, -9.046, 7.803], [-2.388, -5.097, 8.153], [-2.635, -2.251, 8.09], [-2.7, -8.887, 8.857], [-4.91, -3.938, 8.85], [-5.362, -1.402, 10.009], [-2.791, -0.379, 9.976], [-4.3, -6.748, 10.078], [-1.735, -6.072, 10.482], [-3.064, -3.699, 11.014], [-6.715, -8.667, 11.237], [-5.512, -4.366, 12.334], [-4.104, -9.501, 12.395], [-1.651, -1.956, 12.394], [-5.486, -7.035, 12.906], [-4.19, -1.279, 13.201], [-2.926, -6.329, 13.131], [-2.897, -3.72, 14.51], [-6.521, -8.939, 14.788], [-5.482, -2.959, 14.931], [-3.966, -8.232, 14.843], [-1.52, -0.6, 15.537], [-5.554, -5.859, 15.422]]}}], "notes_on_the_results": {"notes": ["the search could add or remove atoms at the chemical potentials given, as if from a reservoir, and the interface energy includes what that gained; had the two crystals been their only source, with pure elements left over, the same cells would give 4.91 J/m², or less if those elements reacted in turn"]}, "run_times": ["structure search with the learned potential PET-MAD, 2 runs (93 to 170 atoms): 440 to 770 s each on 16 vCPUs (Intel Xeon).", "r²SCAN relaxation in our DFT code, 2 runs (93 to 170 atoms): 215 to 708 s each on 16 vCPUs (Intel Xeon).", "r²SCAN single point in our DFT code (93 atoms): 183 s on 16 vCPUs (AMD EPYC).", "r²SCAN single point in our DFT code (170 atoms): 159 s on 16 vCPUs (AMD EPYC)."]}